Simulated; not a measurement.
{"formula": "Sc3Au2In", "space_group": "P-3m1", "property": "optical response and colour of a metal", "method": {"name": "r²SCAN", "program": "dft", "known_error": "In our tests on 21 metals, its reflectance near 633 nm missed the measured one by 4 percentage points in the median, but by 19 to 28 in copper, TiN and AuAl₂, and in an earlier test by 38 in VN."}, "notes": ["The spectrum is that of independent particles, without local fields or spin–orbit coupling. The free electrons' damping isn't calculated, but taken as 0.1 eV. The transitions between bands are smeared by 0.1 eV, and their lifetimes, which would smooth peaks and dips, are left out.", "A reflectance is a flat surface's at normal incidence, and the colour is that of its mirror reflection in daylight. They and ε are means over polarisations. The film is free-standing and has that mean ε, and the sunlight is AM1.5G. The sphere is far smaller than the wavelength, and a value for a range is a mean over photon energy.", "r²SCAN puts the filled d bands of Au too high, so any transitions from them begin too low, in a true metal by some tenths of an eV.", "The lowest plasmon is taken as the first energy at which ε₁ rises through zero with an ε₂ under 2, or under 5 if that zero is sharp. The strongest peak of energy loss can lie far higher. Over 8 eV ε₁ often grazes zero, so the plasmon can be many eV wide, and another zero could have counted. Its energy hasn't been tested against measurement."], "caution": "The crystal's structure or ground state is in some doubt; see the notes after the results.", "values": {"unscreened_plasma_energy_of_free_electrons_eV": 2.91, "least_unscreened_plasma_energy_over_polarisations_eV": 2.5, "polarisation_of_plasmon_and_onset": "across c", "lowest_plasmon_eV": 12.06, "interband_onset_eV": null, "reflectance_percent": {"450 nm": 44, "550 nm": 46, "633 nm": 50, "650 nm": 50}, "permittivity_at_633_nm": {"ε1": 0.46, "ε2": 16}, "interband_ε2": {"0.5 eV": 69, "0.75 eV": 35, "1 eV": 26, "1.25 eV": 25, "1.5 eV": 21, "2 eV": 16, "3 eV": 10, "5 eV": 7.6}, "colour_CIELAB": {"L*": 74, "a*": 1, "b*": 3, "C*": 3}, "sunlight_absorbed_by_an_opaque_piece_percent": 47, "daylight_through_a_10_nm_film_percent": 31, "width_of_hyperbolic_range_eV": 0.0, "absorption_of_a_small_sphere_in_water_um2_per_um3": {"400 to 700 nm": 18, "700 to 1350 nm": 6.5}, "mean_interband_ε2_from_800_to_2500_nm": 32}, "structure": {"cell": {"a": 4.821, "c": 6.027}, "sites": [["Sc", "1a", 0, 0, 0], ["Sc", "2d", "1/3", "2/3", 0.2921], ["Au", "2d", "1/3", "2/3", 0.7763], ["In", "1b", 0, 0, 0.5]], "relaxed_in": "r²SCAN", "starting_structure": "a guess, made by putting other elements into another crystal's structure, and relaxing or resizing it with learned potentials"}, "ground_state": {"method": "r²SCAN", "program": "dft", "energy_above_hull_meV_per_atom": 2, "magnetic_order": "none"}, "notes_on_the_results": {"notes": ["The free electrons' plasma energy is 2.91 eV (3.1 across c and 2.5 along c). The plasmon is given for light polarised across c, where the crystal conducts best. That polarisation's ε₁ first rises through zero at 1.88 eV, but with an ε₂ of 16 that is too damped to count as a plasmon. The lowest zero that is sharp, or has little loss, is the plasmon at 12.06 eV.", "Up to 8 eV, the mean ε₂ of the transitions between bands has a local peak of 13 at 5.4 eV. For light polarised across c, the ε₂ of the transitions between bands is already over 1 at 0.3 eV, the lowest energy that is looked at, so no onset is given. A clear window, in which it stays under 1 just above the plasmon, is looked for only where the plasmon lies under 5 eV.", "At 633 nm, by axis, ε is −0.14 + 16i across c and 1.6 + 17i along c.", "Between 0.5 and 5 eV, a small sphere of it in water absorbs with its most prominent peak at 4.64 eV, where its cross-section for each volume is 51 μm² per μm³ and ε is 0.32 + 7.3i for the polarisation that absorbs most. The sphere's plasmon needs ε₁ near −3.5 and a small ε₂.", "From 2.75 eV to 3.21 eV, ε₁ is negative for one polarisation and positive for another, and that is the widest of several such stretches. But to count as hyperbolic it has to be larger in size than ε₂ in both, and no such range is 0.05 eV wide. Within that stretch it comes nearest at 2.92 eV, where ε is 2.5 + 9.5i across c and −1.6 + 11i along c.", "The remaining notes are on the crystal's structure and ground state.", "Learned potentials relaxed some other structures of this formula and put them higher, and DFT didn't calculate them, so one may still be lower."]}, "run_times": {"this_property": ["r²SCAN single point with independent-particle optics (6 atoms, 486 k-points, 51 empty bands, k·p interpolation between the k-points): 16 min on 4 vCPUs (AMD EPYC)."]}}